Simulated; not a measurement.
{"material": "amorphous Zr₈₀Hf₂₀ oxide", "nominal_atomic_percent": {"Hf": 6.67, "O": 66.67, "Zr": 26.67}, "how_its_cells_were_made": "The learned potential PET-MAD-S 1.6 cooled 6 melts of about 102 atoms (starting temperature 3300 to 4200 K) at 74 to 93 K/ps, with its pressure corrected to DFT's, to 45% of their starting temperature, and then to 300 K in a few ps. VASP, in r²SCAN+rVV10 without spin, then relaxed each glass's atoms and volume at 0 K. Springs kept the hot anions from pairing. So fast a quench leaves more disorder than a real glass has, and the composition may really crystallise or unmix.", "cells": 6, "density": {"method": "The volume that VASP's r²SCAN+rVV10 gave after the learned potential's quench.", "known_error": "It was 4% from the measured density (root mean square) in 45 oxide glasses and dense films.", "g_per_cm3": 6.24}, "thermal_conductivity": {"method": "Calculated by the harmonic theory of Allen and Feldman, in r²SCAN+rVV10 without spin, by our plane-wave PAW DFT code. That relaxed each cell's atoms again at its volume, to 0.003 eV/Å, and found its force constants by perturbation theory, at 500 eV and Γ. They were interpolated to 4×4×4 wavevectors, with the long-ranged forces of the Born charges. A mode's diffusivity sums its couplings to the others by the heat flux, and we gave that sum's delta function a Gaussian's standard deviation of 1.1 to 1.2 meV, which is four spacings of the lower half of the modes. The modes have Bose–Einstein statistics, and the structure is frozen at every temperature. Anharmonicity, the long free paths of sound waves, any electrons' heat and a film's interfaces are left out.", "known_error": "It usually reads low, and it failed its check on films. For about 55 bulk oxide glasses at room temperature, it gave a median 0.8 of the measured value, and 0.65 to 1.1 for eight in ten. About a quarter of those were measured as diffusivities, which we multiplied by our own heat capacities. For 19 oxide and nitride films the median was 0.8 too, but that range was 0.5 to 1.6, and it predicted the changes between one laboratory's films no better than assuming none. In–Zn and In–Ga–Zn oxides read 0.45 to 0.75, and no oxide of Hf or Zr could be checked. Other temperatures are nearly unchecked, and the cold values can be much lower still, as Si₃N₄'s was at 100 K.", "numerical_tests": "In tests on three to fourteen oxide cells each, other k-points, a higher cutoff or HSE06 moved the value at 300 K by under 2%. Twice the atoms moved Al₂O₃'s by 2%, and SiO₂'s by −1 ± 8%. VASP's force constants, with our own sum, agreed within 3% in two cells.", "at_300_k_w_per_m_k": 0.999, "its_standard_error_over_the_cells": 0.02, "by_cell_at_300_k_w_per_m_k": {"1": 1.08, "2": 0.964, "3": 1.03, "4": 0.961, "5": 0.959, "6": 1.01}, "thermal_diffusivity_at_300_k_mm2_per_s": 0.397, "by_temperature_w_per_m_k": {"100 K": 0.474, "150 K": 0.678, "200 K": 0.825, "250 K": 0.927, "300 K": 0.999, "400 K": 1.09, "500 K": 1.14, "600 K": 1.16}}, "minimum_thermal_conductivity": {"method": "Cahill and Pohl's formula, for comparison, with the speeds of sound from Voigt's averages of VASP's r²SCAN+rVV10 elastic constants. For those a learned potential proposed how the ions follow a strain.", "known_error": "For about 75 oxides and nitrides, the value at 300 K was a median 1.0 times the measured one, and 0.7 to 1.6 for eight in ten. Such cells' Young's moduli average about a fifth under the measured ones, so the speeds are probably a tenth low.", "longitudinal_and_transverse_speeds_km_per_s": [5.6, 2.92], "at_300_k_w_per_m_k": 1.0, "at_high_temperature_w_per_m_k": 1.2}, "thermodynamics": {"method": "Our harmonic sums over the same r²SCAN+rVV10 modes of our DFT code, at constant volume.", "known_error": "They weren't checked against measurements. They leave out anharmonicity, expansion, the glass transition and the configurational entropy.", "heat_capacity_j_per_g_k": {"100 K": 0.158, "150 K": 0.247, "200 K": 0.316, "250 K": 0.367, "300 K": 0.404, "400 K": 0.45, "500 K": 0.476, "600 K": 0.491}, "vibrational_entropy_at_300_k_j_per_k_and_mole_of_atoms": 19.2, "zero_point_energy_mev_per_atom": 67.8}, "vibrations": {"method": "Our sums over the same harmonic r²SCAN+rVV10 modes and Allen–Feldman diffusivities of our DFT code, with the cells pooled. A participation ratio is 1 where all atoms share a mode's energy equally.", "known_error": "They weren't checked against measurements. In four cells of various glasses, VASP's wavenumbers agreed within about 5 cm⁻¹ (root mean square). So small a cell describes the lowest band poorly, and overstates a localised mode's participation ratio.", "columns": ["per cent of the modes", "their mean diffusivity in mm²/s", "per cent of the conductivity at 300 K", "their mean participation ratio at Γ", "per cent of the infrared intensity at Γ, by the Born charges of every cell"], "by_wavenumber_per_cm": {"0 to 50": [1.2, 1.12, 4.3, 0.18, 0.1], "50 to 100": [6.0, 0.594, 11.6, 0.24, 1.0], "100 to 150": [8.9, 0.481, 13.8, 0.3, 1.8], "150 to 200": [9.0, 0.453, 12.8, 0.37, 3.5], "200 to 250": [9.0, 0.411, 11.2, 0.42, 7.1], "250 to 300": [8.9, 0.372, 9.5, 0.44, 11.7], "300 to 350": [8.3, 0.337, 7.6, 0.44, 14.8], "350 to 400": [7.7, 0.328, 6.4, 0.42, 15.6], "400 to 450": [7.5, 0.334, 6.0, 0.39, 14.0], "450 to 500": [7.3, 0.316, 5.1, 0.37, 10.1], "500 to 550": [6.8, 0.306, 4.2, 0.35, 7.3], "550 to 600": [5.5, 0.278, 2.8, 0.3, 5.5], "600 to 650": [3.1, 0.226, 1.1, 0.26, 2.7], "650 to 700": [3.5, 0.293, 1.5, 0.31, 1.5], "700 to 750": [3.4, 0.271, 1.2, 0.25, 1.5], "750 to 800": [2.8, 0.202, 0.7, 0.16, 1.1], "800 to 850": [0.9, 0.112, 0.1, 0.05, 0.7], "850 to 900": [0.2, 0.065, 0.0, 0.04, 0.1], "900 to 950": [0.1, 0.035, 0.0, 0.02, 0.1]}}, "dielectric_response": {"method": "Perturbation theory in r²SCAN+rVV10 by our DFT code, on a shifted 2×2×2 mesh, with the ions' part from the harmonic modes at Γ. One soft mode can dominate that part in a cell, so these are medians over every cell.", "known_error": "These weren't themselves checked against measurements. In 356 oxide cells both constants were a median 2% above those of a method in VASP, whose static constant erred by about 25% against measured oxides. That one was 1.6 to 1.8 times too high for five of nine films with much La or Zr, and only 0.4 to 0.6 of the four highest measured constants, those of Nb₂O₅, SrTa₂O₆, LaLuO₃ and a bismuth borate.", "electronic_dielectric_constant": 4.6, "static_dielectric_constant": 23.8, "mean_born_charges_e": {"Hf": 5.13, "O": -2.59, "Zr": 5.19}}, "run_times": ["r²SCAN+rVV10 relaxation, perturbation theory with a field and Allen–Feldman sums in our DFT code, 6 runs (99 to 102 atoms): 462 to 675 s each on 16 vCPUs (AMD EPYC)."]}